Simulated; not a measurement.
{"formula": "Sr2Y2Sn2S", "space_group": "I4/mmm", "property": "orbital make-up of the electronic states", "method": {"name": "r²SCAN, with Löwdin's projections of the states", "program": "our DFT code", "known_error": "In our tests on 61 crystals, our DFT code and VASP agreed within 0.05 eV on a centre and 1 point on a share nine times in ten, but another choice of orbitals often changes a share by 10 to 60% of itself, and typically moves a centre by 0.1 eV, or by 0.3 for an early metal's d and 0.7 for a metal's p."}, "notes": ["Our DFT code projects the states on free atoms' orbitals, made orthogonal by Löwdin's method, and our own script averages over energy, so counts and shares are approximate.", "A shell's centre is the mean energy of the middle 80% of its filled states, over all its element's atoms, and its marks are the means around their 10% and 90% points. Its count includes its share of the bonds, so a formally empty shell has one too.", "Energies are from the Fermi level, and states are counted down to −17 eV. A shell may have gaps between its marks, so its centre is a mean and needn't be a level. Weight in a distant band can pull a mark far out, and the centre too.", "Densities of states are of both spins, and are converged to about 5%, except beside narrow peaks and in dips. Those at the Fermi level are averaged over about 0.1 eV, so beside a steep edge they take in its tail.", "The rest of the states lies in shells that aren't named, such as most elements' outer s, or in no orbital, as between the atoms. Most metals' empty p shells aren't projected on, so their neighbours' counts and shares take in part of that weight.", "The empty d shell of Sr is projected on for the shares, and not for the counts.", "The d shells of Sr and Y are wide enough to take in part of the neighbours' states, so their weight in the filled states and at the Fermi level can be too high.", "These states are calculated without spin–orbit coupling, which would split Sn 5p."], "structure": {"cell": {"a": 5.158, "c": 17.227}, "sites": [["Sr", "4e", 0, 0, 0.1766], ["Y", "4c", 0, 0.5, 0], ["Sn", "4e", 0, 0, 0.3769], ["S", "2a", 0, 0, 0]], "relaxed_in": "r²SCAN", "starting_structure": "a calculated one from the Alexandria database"}, "values": {"filled_shells": {"Y 4d": {"electrons_per_atom": 2.0, "centre_eV": -2.97, "lower_mark_eV": null, "upper_mark_eV": -0.9}, "Sn 5s": {"electrons_per_atom": 1.6, "centre_eV": -6.93, "lower_mark_eV": -7.4, "upper_mark_eV": -5.4}, "Sn 5p": {"electrons_per_atom": 3.8, "centre_eV": -1.47, "lower_mark_eV": -2.4, "upper_mark_eV": -0.5}, "S 3p": {"electrons_per_atom": 4.7, "centre_eV": -5.25, "lower_mark_eV": -6.1, "upper_mark_eV": -4.3}}, "states_at_the_fermi_level_per_eV_per_atom": 0.18, "mean_states_per_eV_per_atom_in_ranges_from_the_fermi_level": {"−1.5 to 0 eV": 0.61, "−0.3 to 0 eV": 0.25, "0 to 0.3 eV": 0.19, "0 to 1.5 eV": 0.65}, "shares_at_the_fermi_level_percent": {"Sn 5p": 51, "Y 4d": 26, "Sr 4d": 9, "S 3p": 3, "Sn 5s": 2, "the rest": 8}, "states_at_the_fermi_level_per_eV_per_atom_of_its_element": {"Sr 4d": 0.059, "Y 4d": 0.17, "Sn 5s": 0.012, "Sn 5p": 0.32, "S 3p": 0.042}}, "ground_state": {"method": "r²SCAN", "program": "our DFT code", "energy_above_hull_meV_per_atom": 87, "magnetic_order": "none"}, "notes_on_the_results": {"notes": ["Part of Y 4d lies far down, among the s bands, which pull its lower mark down to −8.3 eV, so that isn't given as a value.", "Within 1.5 eV of the Fermi level the density of states, per eV and atom and averaged over about 0.1 eV, is highest (1.62) at −1.45 eV. It stays above half of that from −1.68 to −1.18 eV, which reaches beyond those 1.5 eV. Within 1.5 eV of the Fermi level it is lowest (0.17) at +0.05 eV."]}, "run_times": {"this_property": ["Our DFT code, r²SCAN single point with density of states, 2 runs (7 atoms, 7×7×7 k-mesh, 13×13×13 k-mesh for the density of states): 16 to 20 s each on 16 vCPUs (AMD EPYC).", "Of these, the runs added for the analysis of the shells (methods run: r²SCAN) used 5.3 vCPU-minutes.", "Of these, the runs added for the analysis of the Fermi level (methods run: r²SCAN) used 4.3 vCPU-minutes.", "A calculation may also rest on runs that weren't added for it."]}}